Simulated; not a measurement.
{"guest": "H", "face": "IrAl(110)", "about": "H on the face and between the atoms under it. That bears on whether it gathers at the face of a growing film of IrAl, or is buried in it. The face was cut from the crystal with a = 3.01 Å, with Al and Ir outermost.", "coverage": "1 H atom in the cell, or 2.0 on each nm²", "method": "Plane-wave PAW DFT in VASP 6.6.1, with its usual datasets at 450 eV. rev-vdW-DF2 made the structures, from the proposals of the learned potential PET-MAD. RPBE, BEEF-vdW and r²SCAN+rVV10 are single points on those, with all lengths scaled to each one's own lattice. The face is an ideal one, in a small cell with no other defect, and energies are electronic unless they say otherwise. The slab is Al24Ir24, 10.8 Å thick with its lowest 16 atoms held, in a cell of 0.51 nm² by 24.1 Å. Its k-mesh is 3×3 for structures and 5×5 for energies, which are extrapolated from a Gaussian smearing of 0.2 eV, and have a dipole correction. The slab's runs have no spin, and each state was tested for a magnet from one start in rev-vdW-DF2. Against rev-vdW-DF2's, lengths are +0.8% in RPBE, +0.5% in BEEF-vdW, -0.5% in r²SCAN+rVV10. A depth is measured from the surface that a ball of radius 4 Å traces as it rolls over the film's nuclei. An atom is on the face where that is negative, shallow down to 2.15 Å, and deep from there to 4.3 Å.", "search": "PET-MAD relaxed 194 starts of the atom, on the face and under it, and found 6 minima that leave the other atoms on their sites. DFT relaxed the lowest few of each zone, and also started in up to three shallow holes where PET-MAD has no minimum. A zone's state is the lowest that ended there. Any structure in which whole planes of the film had slid was set aside, even if lower, since these values are for the unfaulted film. PET-MAD then tried 0 bands between near minima, and 0 pushes of the atom. A top is the highest saddle that DFT converged on the lowest route that was found between two states, and was followed down on both sides. A route may begin at any site on the face whose depth is less than −0.8 Å, since moves along the face are taken to be easier. A lower state or route may exist, and a hop this near the face needn't have the bulk's barrier.", "known_errors": ["Our check against measurements, mostly quoted ones, had only lone atoms in pure metals, with no halogen and only two on a lattice site. It added the interstitials' zero-point energies. For the deepest H's energy against the enthalpy of solution in the bulk, in 14 cases (H), rev-vdW-DF2 was off by a mean 0.11 eV (24% of their mean size), and by 21% in the changes between them, which met our mark. The first figure is 42% in RPBE, 52% in BEEF-vdW and 23% in r²SCAN+rVV10. For the face's state against the deepest, beside the enthalpy of segregation, in 15 cases (C, S, Si and H), rev-vdW-DF2 was off by a mean 0.29 eV (23% of their mean size), and by 56% in the changes between them, which missed our mark. The first figure is 25% in RPBE, 25% in BEEF-vdW and 30% in r²SCAN+rVV10. Those on a lattice site were off by 0.70 eV (50%) and 0.75 eV (79%), against measurements that we had marked beforehand as weak.", "For the barriers against measured ones, most of which are of diffusion in the bulk and were set beside the inner hop's, in 15 cases (C, H, N and O), rev-vdW-DF2 was off by a mean 0.24 eV (18% of their mean size), and by 34% in the changes between them, which missed our mark. The first figure is 17% in RPBE, 19% in BEEF-vdW and 19% in r²SCAN+rVV10.", "In random samples, the differences between a case's states and tops moved by a mean 0.01 eV (1% of their mean size) and at most 0.10 eV, in 174 cases, with two more k-points each way in rev-vdW-DF2. Lone atoms' formation energies then moved by a mean 0.01 eV (1% of their mean size) and at most 0.14 eV, in 171 cases. The Bader charges' grid wasn't tested.", "Our DFT code, a second code with its own datasets, differed on the energies between states and tops by a mean 0.02 eV (1% of their mean size) and at most 0.14 eV, in 122 cases, and in r²SCAN+rVV10 by a mean 0.02 eV (1% of their mean size) and at most 0.15 eV, in 122 cases. It didn't repeat the formation energies.", "On lattice sites, a larger slab moved those differences in rev-vdW-DF2 by a mean 0.11 eV (13% of their mean size) and at most 0.53 eV, in 18 cases, and the formation energies by a mean 0.09 eV (5% of their mean size) and at most 0.59 eV, in 20 cases.", "Between the atoms, a larger slab moved those differences in rev-vdW-DF2 by a mean 0.08 eV (4% of their mean size) and at most 0.37 eV, in 9 cases, and the formation energies by a mean 0.05 eV (4% of their mean size) and at most 0.20 eV, in 9 cases.", "With three times the starts, on the same potential, 1 of 119 states and 1 of 15 tops were new or over 0.05 eV lower."], "states": {"on the face": {"formation_energy_eV": {"from": "½ H2, in the gas", "rev-vdW-DF2": -0.6, "RPBE": -0.5, "BEEF-vdW": -0.42, "r²SCAN+rVV10": -0.72, "range": "0.30 eV, 54% of their mean size", "signs": "agree"}, "in_rev-vdW-DF2": {"depth_Å": -1.62, "height_over_the_clean_face's_outermost_atoms_Å": 1.44, "nearest_neighbours_Å": {"Ir": [1.63]}, "bader_charge_e": -0.1, "largest_move_of_a_film_atom_Å": 0.07, "strain_energy_of_the_film_without_its_guests_on_the_structures_mesh_eV": 0.06, "wavenumbers_cm-1": "230 514 2052", "it_and_its_neighbours_Å": "H 0.00 0.00 1.44; Ir -0.05 -0.08 -0.18"}}, "shallow": {"formation_energy_eV": {"from": "½ H2, in the gas", "rev-vdW-DF2": 0.78, "RPBE": 0.91, "BEEF-vdW": 1.01, "r²SCAN+rVV10": 0.81, "range": "0.23 eV, 26% of their mean size", "signs": "agree"}, "energy_over_that_on_the_face_eV": {"rev-vdW-DF2": 1.38, "RPBE": 1.41, "BEEF-vdW": 1.43, "r²SCAN+rVV10": 1.53, "range": "0.15 eV, 10% of their mean size", "signs": "agree"}, "in_rev-vdW-DF2": {"depth_Å": 0.34, "height_over_the_clean_face's_outermost_atoms_Å": -0.62, "nearest_neighbours_Å": {"Ir": [1.74, 1.82], "Al": [1.94, 1.94]}, "bader_charge_e": -0.39, "largest_move_of_a_film_atom_Å": 0.28, "strain_energy_of_the_film_without_its_guests_on_the_structures_mesh_eV": 0.32, "wavenumbers_cm-1": "861 988 1274", "it_and_its_neighbours_Å": "H 0.00 0.00 -0.62; Ir -0.98 -1.38 -0.25; Ir 0.27 0.38 -2.38; Al 1.65 -0.57 0.20; Al -1.09 1.37 0.20"}}, "deep": {"formation_energy_eV": {"from": "½ H2, in the gas", "rev-vdW-DF2": 1.29, "RPBE": 1.36, "BEEF-vdW": 1.47, "r²SCAN+rVV10": 1.37, "range": "0.18 eV, 13% of their mean size", "signs": "agree"}, "energy_over_that_on_the_face_eV": {"rev-vdW-DF2": 1.89, "RPBE": 1.86, "BEEF-vdW": 1.9, "r²SCAN+rVV10": 2.08, "range": "0.22 eV, 11% of their mean size", "signs": "agree"}, "in_rev-vdW-DF2": {"depth_Å": 2.75, "height_over_the_clean_face's_outermost_atoms_Å": -3.09, "nearest_neighbours_Å": {"Ir": [1.67, 1.69], "Al": [2.01, 2.01]}, "bader_charge_e": -0.31, "largest_move_of_a_film_atom_Å": 0.19, "strain_energy_of_the_film_without_its_guests_on_the_structures_mesh_eV": 0.41, "wavenumbers_cm-1": "583 747 1998", "it_and_its_neighbours_Å": "H 0.00 0.00 -3.09; Ir -0.82 -1.16 -2.22; Ir 0.53 0.75 -4.52; Al -0.79 1.59 -2.16; Al 1.76 -0.21 -2.16"}}}, "barriers": {"rates": "By transition-state theory for one atom, at kT/h over the highest in free energy of the top and the two states, with no tunnelling or count of equivalent paths. Only that atom vibrates, harmonically and as in rev-vdW-DF2, with modes under 50 cm⁻¹ raised to that. At a top it has the two modes across its own motion.", "°C": [200, 300, 400], "from the face to the shallow state": "rev-vdW-DF2's band along the straight way found no saddle, so any is too slight for it to resolve. The barrier is then about the rise from the lower state to the higher, and the way back is nearly free.", "from the shallow state to the deep state": {"route": "PET-MAD had no route, so DFT searched from the straight line between the two states.", "inward": {"barrier_eV": {"rev-vdW-DF2": 0.81, "RPBE": 0.76, "BEEF-vdW": 0.75, "r²SCAN+rVV10": 0.84, "range": "0.09 eV, 11% of their mean size"}, "rev-vdW-DF2_zero_point_change_to_the_top_eV": 0.0, "rev-vdW-DF2_prefactor_at_300_°C_per_s": "9.7e+12", "log10_rate_constant_per_s": {"rev-vdW-DF2": [4.3, 5.9, 7.0], "RPBE": [4.8, 6.3, 7.3], "BEEF-vdW": [4.9, 6.3, 7.3], "r²SCAN+rVV10": [4.0, 5.6, 6.7], "range": [0.9, 0.7, 0.6]}}, "outward": {"barrier_eV": {"rev-vdW-DF2": 0.3, "RPBE": 0.31, "BEEF-vdW": 0.29, "r²SCAN+rVV10": 0.28, "range": "0.03 eV, 10% of their mean size"}, "rev-vdW-DF2_zero_point_change_to_the_top_eV": -0.01, "rev-vdW-DF2_prefactor_at_300_°C_per_s": "8.0e+12", "log10_rate_constant_per_s": {"rev-vdW-DF2": [9.8, 10.4, 10.8], "RPBE": [9.7, 10.3, 10.7], "BEEF-vdW": [9.9, 10.5, 10.8], "r²SCAN+rVV10": [10.0, 10.5, 10.9], "range": [0.3, 0.2, 0.2]}}, "top_in_rev-vdW-DF2": {"depth_Å": 1.97, "height_over_the_clean_face's_outermost_atoms_Å": -2.36, "nearest_neighbours_Å": {"Ir": [1.65], "Al": [1.79, 1.79]}, "bader_charge_e": -0.37, "largest_move_of_a_film_atom_Å": 0.19, "strain_energy_of_the_film_without_its_guests_on_the_structures_mesh_eV": 0.39, "wavenumbers_cm-1": "1453 1712", "it_and_its_neighbours_Å": "H 0.00 0.00 -2.36; Ir -0.95 -1.34 -2.35; Al 1.72 -0.44 -2.21; Al -0.99 1.48 -2.21"}, "minima_on_its_two_sides_in_rev-vdW-DF2": {"outer": {"is": "shallow", "depth_Å": 0.34, "eV_against_the_top_on_the_structures_mesh": -0.83}, "inner": {"is": "deep", "depth_Å": 2.75, "eV_against_the_top_on_the_structures_mesh": -0.3}}}}, "run_times": ["rev-vdW-DF2 single points on a crystal at several volumes in VASP (2 atoms): 395 s on 16 vCPUs (AMD EPYC).", "RPBE single points on a crystal at several volumes in VASP (2 atoms): 24 s on 16 vCPUs (AMD EPYC).", "BEEF-vdW single points on a crystal at several volumes in VASP (2 atoms): 438 s on 16 vCPUs (AMD EPYC).", "r²SCAN+rVV10 single points on a crystal at several volumes in VASP (2 atoms): 107 s on 16 vCPUs (AMD EPYC).", "a search with the learned potential PET-MAD, 4 runs (48 to 49 atoms): 20 to 222 s each on 16 vCPUs (AMD EPYC).", "rev-vdW-DF2 relaxation of a slab in VASP, with the learned potential PET-MAD choosing the steps, 9 runs (48 to 49 atoms): 286 to 632 s each on 16 vCPUs (AMD EPYC, Intel Xeon).", "rev-vdW-DF2 single point on a slab in VASP, with Bader's charges by critic2, 6 runs (48 to 49 atoms): 206 to 362 s each on 16 vCPUs (AMD EPYC, Intel Xeon).", "RPBE, BEEF-vdW and r²SCAN+rVV10 single points on a slab in VASP, 5 runs (48 to 49 atoms): 1,294 to 1,993 s each on 16 vCPUs (AMD EPYC).", "rev-vdW-DF2 test for spin in VASP (48 atoms): 706 s on 16 vCPUs (AMD EPYC).", "rev-vdW-DF2 test for spin, force constants of a guest, and single point without it in VASP, 4 runs (49 atoms): 712 to 1,202 s each on 16 vCPUs (AMD EPYC, Intel Xeon).", "rev-vdW-DF2 band between two minima in VASP, with the learned potential PET-MAD choosing the steps, 2 runs (49 atoms): 1,401 to 1,892 s each on 32 vCPUs (Intel Xeon).", "rev-vdW-DF2 relaxation of a molecule, and its single points in four functionals, in VASP (2 atoms): 132 s on 16 vCPUs (AMD EPYC)."]}